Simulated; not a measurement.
{"formula": "CsAuPuS3", "space_group": "Cmcm", "property": "relaxed structure and formation energy", "method": {"name": "r²SCAN+rVV10", "program": "dft", "known_error": "On compounds of Pa to Cm in our tests, with or without rVV10, it missed over 50 measured formation enthalpies by 0.07 to 0.08 eV per atom and 147 volumes by 2.2% on average."}, "notes": ["A learned potential took the relaxation's first steps, and DFT finished it. No distortion of lower symmetry was looked for, except any that an order of spins or orbitals brings, so the crystal may be unstable against one.", "The hull is built from a list of measured and predicted phases of these elements, in the same method. Most of those were relaxed by a learned potential and then loosely by DFT, which in a few left the potential's cell as it was.", "In our tests the cohesive energies of 22 transition metals missed by 0.4 eV per atom on average, and a compound carries its elements' errors in proportion.", "In our tests the cohesive energies of Th to Cm missed by up to 1 eV per atom.", "The density takes Pu's mass number as 244.", "A label such as S1 counts that element's sites, in the structure's order.", "The formation energy is relative to bcc Cs, fcc Au, distorted δ-Pu (not its usual form, antiferromagnetic in r²SCAN+rVV10, unlike the real metal) and orthorhombic S₈.", "Our list of phases has no other structure of this formula, so none was compared.", "A partly filled 5f shell has several states in r²SCAN, and a calculation can end in one that is up to 0.1 eV per atom above the lowest, with another gap and another ranking of the magnetic orders.", "The moments on plutonium are the spins alone, without the orbital moment, which opposes the spin and is usually as large or larger. The real moments on plutonium, and their order, may be quite different, or they may vanish. With five 5f electrons plutonium's real moment is about 1 μB at most, and with six it is zero, so a larger spin here doesn't mean a larger real moment.", "Plutonium has no stable isotope, so this crystal is radioactive.", "The calculation leaves out spin–orbit coupling, which may narrow its gap.", "r²SCAN+rVV10 can choose the wrong magnetic order, or give one to a crystal that really has none."], "caution": "Some of these results are doubtful; see the notes after them.", "structure": {"cell": {"a": 4.096, "b": 15.205, "c": 10.367}, "sites": [["Cs", "4c", 0, 0.2605, 0.25], ["Au", "4c", 0, 0.5553, 0.25], ["Pu", "4a", 0, 0, 0], ["S", "4c", 0, 0.9469, 0.25], ["S", "8f", 0, 0.3839, 0.5367]], "relaxed_in": "r²SCAN+rVV10", "before_relaxation": {"source": "a calculated one from the Alexandria database", "space_group": "Cmcm", "cell": {"a": 4.127, "b": 15.671, "c": 10.364}, "sites": [["Cs", "4c", 0, 0.2618, 0.25], ["Au", "4c", 0, 0.5554, 0.25], ["Pu", "4a", 0, 0, 0], ["S", "4c", 0, 0.9488, 0.25], ["S", "8f", 0, 0.3872, 0.5344]]}}, "values": {"formation_energy_eV_per_atom": -1.395, "energy_above_hull_meV_per_atom": 0, "cohesive_energy_eV_per_atom": 4.32, "band_gap_eV": 0.25, "gap_is_direct": false, "least_direct_gap_eV": 0.57, "density_g_per_cm3": 6.89, "volume_Å3_per_atom": 26.9, "magnetic_order": "ferromagnetic", "kind_of_order_is_decided_in_this_method": false, "net_moment_μB_per_formula_unit": 4.0, "dimensions_of_bonding": 3, "is_polar": false, "nearest_neighbours_Å": {"Au–S": 2.4, "Pu–S": 2.71, "Cs–S": 3.5}, "neighbours": {"Cs": "8 S (2 at 3.50, 2 at 3.51 and 4 at 3.73 Å) and 2 Au at 3.73 Å", "Au": "4 S (2 at 2.40 and 2 at 2.63 Å) [AuS₄ tetrahedron, angles 102 to 135°]", "Pu": "6 S (2 at 2.71 and 4 at 2.73 Å) [PuS₆ octahedron, angles 83 to 97°]", "S1": "2 Au at 2.63 Å, 2 Pu at 2.71 Å and 2 Cs at 3.50 Å", "S2": "1 Au at 2.40 Å, 2 Pu at 2.73 Å and 3 Cs (1 at 3.51 and 2 at 3.73 Å)"}, "shortest_distances_of_other_pairs_Å": {"Au–Pu": 3.41}, "lowest_mixture_of_other_formulas": [{"formula": "Pu3S5", "space_group": "Pnma", "share_of_atoms": 0.308, "formation_energy_eV_per_atom": -2.043, "structure_is_by_analogy": true}, {"formula": "CsAuS", "space_group": "Cmcm", "share_of_atoms": 0.269, "formation_energy_eV_per_atom": -0.89, "structure_is_from": "the Materials Project"}, {"formula": "CsPu2S6", "space_group": "Immm", "share_of_atoms": 0.231, "formation_energy_eV_per_atom": -1.545, "structure_is_by_analogy": true}, {"formula": "Cs4Au6S5", "space_group": "P31m", "share_of_atoms": 0.192, "formation_energy_eV_per_atom": -0.742, "structure_is_from": "the Materials Project"}], "energy_above_that_mixture_meV_per_atom": -27}, "notes_on_the_results": {"notes": ["Another state ties with parallel spins, which are shown by convention.", "Through its 4 S, Au shares edges with 4 Pu, and corners with 2 Au (Au–S–Au 102°). Through its 6 S, Pu shares edges with 4 Au and 2 Pu, and corners with 2 Pu (Pu–S–Pu 145°). That count leaves out Cs.", "The magnetic order is undecided, since the lowest states are too close to rank with confidence.", "The band gap is indirect, from Γ to the zone-boundary point k = (0.5, 0.5, 0). Both edges of the gap belong to the majority spin. The least direct gap within one spin lies at Γ. r²SCAN puts the filled 5f levels of plutonium too high and the empty ones too low, so the real gap may be much wider than r²SCAN's. Here k is in the reciprocal axes of the conventional cell.", "Its bands and formation energy have no values with spin–orbit coupling, since the further runs for that didn't find the crystal's gap again, even without the coupling. In r²SCAN+rVV10 their gaps are 0.22 eV with it and 0.20 eV without it, on their own k-mesh."]}, "run_times": {"relaxation_and_ground_state": ["The learned potential PET-OMat, first guess at the structure, which DFT may not use (12 atoms): 8 s on 4 vCPUs (Intel Xeon).", "r²SCAN+rVV10 single point (12 atoms, 48 k-points, spin-polarised): 2.9 min on 4 vCPUs (Intel Xeon).", "r²SCAN+rVV10 single point, 14 runs (spin-polarised): from 33 s (12 atoms, 80 k-points, light settings) to 6.2 min (24 atoms, 40 k-points, light settings) on 16 vCPUs (Intel Xeon), summing to 25 min.", "r²SCAN+rVV10 relaxation (12 atoms, 81 k-points, spin-polarised, 7 steps): 3.1 min on 16 vCPUs (Intel Xeon).", "r²SCAN+rVV10 single point with band energies, 3 runs (12 atoms, spin-polarised): from 60 s (48 k-points, bands at 17 k-points) to 71 s (120 k-points, bands at 101 k-points) on 16 vCPUs (Intel Xeon), summing to 3.4 min.", "r²SCAN+rVV10+SOC single point with band energies, 2 runs (12 atoms, 48 k-points): 4.2 min (bands at 17 k-points) and 9.0 min (with a search for the band edges over many further k-points) on 16 vCPUs (Intel Xeon).", "Together these used 12 vCPU-hours."]}}